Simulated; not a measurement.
{"formula": "Ca2Pt2Ga3Sn", "space_group": "Cm", "property": "surface energy and work function", "of": {"face": "(0 0 1)", "terminations": ["Ga, with Pt at 1.43 Å beneath it as cut", "Sn, with CaPt at 1.49 Å beneath it as cut"]}, "method": {"name": "r²SCAN on a slab", "program": "dft", "known_error": "In our r²SCAN tests, work functions were 0.2 eV too low on average and up to 0.7 (37 faces of 16 crystals), and five elements' mean surface energies within 21% of measurement; compounds' are untested."}, "notes": ["The surface stress is rough: in our test on one face of a metal, it went from 0.8 to 1.9 N/m with the mesh and the thickness.", "The slab's two sides differ, so its energy and stress are their means, and any pair of numbers is in the order of the terminations.", "The slab is bare and stoichiometric. A learned potential (PET-OMat) chose its cut and starting positions, from which r²SCAN relaxed it, with its middle held. A reconstruction may have been missed, and no other thickness was tried.", "The values leave out spin–orbit coupling."], "structure": {"cell": {"a": 10.451, "b": 4.306, "c": 7.087, "beta": 90.29}, "sites": [["Ca", "2a", 0, 0, 0], ["Ca", "2a", 0.145, 0, 0.5268], ["Pt", "2a", 0.2779, 0, 0.0144], ["Pt", "2a", 0.8579, 0, 0.531], ["Ga", "2a", 0.4244, 0, 0.7192], ["Ga", "2a", 0.7131, 0, 0.8275], ["Ga", "2a", 0.7211, 0, 0.2159], ["Sn", "2a", 0.4371, 0, 0.319]], "relaxed_in": "r²SCAN", "starting_structure": "a calculated one from the Open Quantum Materials Database", "slab": {"atoms": 16, "thickness_A": 14.2, "surface_cell": {"a": 4.31, "b": 5.65, "gamma": 112.4}}}, "values": {"mean_surface_energy_J_per_m2": 1.03, "work_function_eV": [4.2, 4.31], "mean_tensile_surface_stress_averaged_over_directions_N_per_m": 0.7, "outer_atoms_move_out_from_slab_middle_A": [{"Ga": -0.16}, {"Sn": 0.0}]}, "ground_state": {"method": "r²SCAN", "program": "dft", "energy_above_hull_meV_per_atom": 8, "magnetic_order": "none"}, "notes_on_the_results": {"notes": ["The cut breaks 13.3 Ga–Sn (3.06 to 3.20 Å), 8.9 Ca–Ga (3.18 Å), 8.9 Ca–Sn (3.19 Å), 4.4 Pt–Ga (2.65 Å) and 4.4 Pt–Sn (2.72 Å) bonds per nm², for the two new faces together.", "Another cut of this face gives 1.04 J/m², as the mean of its two sides."]}, "run_times": {"this_property": ["The learned potential PET-OMat, first guess at the structure, which DFT may not use (8 atoms): 6 s on 4 vCPUs (AMD EPYC).", "The learned potential PET-OMat, screening and relaxations of candidate slabs, 3 runs (at most 112 atoms): from 23 s (1 face) to 2.6 min (14 faces) on 16 vCPUs, summing to 3.6 min.", "r²SCAN relaxation in a fixed cell, 4 runs (cell with vacuum): from 50 s (16 atoms, 81 k-points, 5 steps) to 3.7 min (40 atoms, 24 k-points, 6 steps) on 16 vCPUs (Intel Xeon), summing to 10 min.", "r²SCAN single point, 8 runs: from 41 s (16 atoms, 169 k-points, cell with vacuum) to 2.7 min (16 atoms, 780 k-points) on 16 vCPUs (Intel Xeon), summing to 12 min.", "Together these used 6.9 vCPU-hours.", "These runs were for 4 cuts of its faces together."]}}